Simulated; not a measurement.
{"formula": "CePdAs", "space_group": "P6_3/mmc", "property": "surface energy and work function", "of": {"face": "(0 0 0 1)", "termination": "half a plane of Ce, with PdAs at 1.96 Å beneath it as cut"}, "method": {"name": "r²SCAN on a slab", "program": "dft"}, "notes": ["The cut leaves half of one plane on each side, and a face that ends in a whole plane can have very different values.", "The cut breaks 18.0 Ce–As (3.20 Å), 18.0 Ce–Pd (3.20 Å) and 6.0 Ce–Ce (3.93 Å) bonds per nm², for the two new faces together.", "The slab is bare and stoichiometric. A learned potential (PET-OMat) chose its cut and starting positions, from which r²SCAN relaxed it.", "The remaining notes are on the crystal's structure and ground state.", "r²SCAN leaves the 4f electron of trivalent Ce at the Fermi level, which can make an insulator a metal. A partly filled 4f shell has several states in r²SCAN, and a calculation can end in one that is up to 0.1 eV per atom above the lowest.", "r²SCAN can give a metal moments that are too large, or that the real one lacks, and can choose the wrong order."], "caution": "Some of these results are doubtful; see the notes after them.", "structure": {"cell": {"a": 4.382, "c": 7.859}, "sites": [["Ce", "2a", 0, 0, 0], ["Pd", "2c", "1/3", "2/3", 0.25], ["As", "2d", "1/3", "2/3", 0.75]], "relaxed_in": "r²SCAN", "starting_structure": "a calculated one from the Materials Project", "slab": {"atoms": 24, "thickness_A": 15.7, "surface_cell": {"a": 4.38, "b": 7.59, "gamma": 90.0}}}, "values": {"surface_energy_J_per_m2": null, "work_function_eV": null}, "ground_state": {"method": "r²SCAN", "program": "dft", "energy_above_hull_meV_per_atom": 0, "magnetic_order": "ferromagnetic", "kind_of_order_is_decided_in_this_method": false}, "notes_on_the_results": {"notes": ["The slab, or the cell that it's set against, may not have kept the crystal's state of spins and orbitals. So its figures are unreliable, and none is given as a value.", "The remaining notes are on the crystal's structure and ground state.", "Learned potentials relaxed some other structures of this formula and put them higher, and DFT didn't calculate them, so one may still be lower.", "The magnetic order is undecided, since the lowest states are too close to rank with confidence.", "The ground state's bands, in r²SCAN, touch or overlap only slightly, and that functional can close a real gap."], "on_the_method": {"known_error": "None applies, since it gives no value."}}, "run_times": {"this_property": ["The learned potential PET-OMat, first guess at the structure, which DFT may not use (6 atoms): 11 s on 4 vCPUs (Intel Xeon).", "The learned potential PET-OMat, screening and relaxations of candidate slabs, 3 runs (at most 96 atoms): from 25 s (1 face) to 3.5 min (13 faces) on 16 vCPUs, summing to 5.0 min.", "r²SCAN relaxation in a fixed cell, 3 runs (spin-polarised, cell with vacuum): from 9.1 min (18 atoms, 45 k-points, 5 steps) to 47 min (18 atoms, 45 k-points, 12 steps) on 16 vCPUs (AMD EPYC), summing to 75 min.", "r²SCAN relaxation in a fixed cell (24 atoms, 45 k-points, spin-polarised, cell with vacuum, 6 steps): 46 min on 32 vCPUs (AMD EPYC).", "r²SCAN single point, with its SCF unconverged, 2 runs (24 atoms, spin-polarised, cell with vacuum): 13 min (65 k-points) and 20 min (104 k-points) on 16 vCPUs (AMD EPYC).", "r²SCAN single point, 2 runs (24 atoms, spin-polarised, cell with vacuum): 16 min (65 k-points) and 77 min (104 k-points) on 32 vCPUs.", "r²SCAN single point, 4 runs (spin-polarised): from 4.0 min (6 atoms, 1,560 k-points) to 14 min (18 atoms, 91 k-points, cell with vacuum) on 16 vCPUs (AMD EPYC), summing to 30 min.", "r²SCAN single point (6 atoms, 1,638 k-points, spin-polarised): 13 min on 4 vCPUs (AMD EPYC).", "r²SCAN relaxation in a fixed cell, with its SCF unconverged (24 atoms, 45 k-points, spin-polarised, cell with vacuum): 8.4 min on 16 vCPUs (AMD EPYC).", "Together these used 115 vCPU-hours.", "These runs were for 4 cuts of its faces together."]}}